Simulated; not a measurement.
{"material": "amorphous Zr₅₄Ni₂₁Cu₁₇Si₈", "nominal_atomic_percent": {"Cu": 17.0, "Ni": 21.0, "Si": 8.0, "Zr": 54.0}, "how_its_cells_were_made": "The learned potential PET-MAD-S 1.6 cooled 6 melts of about 100 atoms (starting temperature 2100 to 2600 K) at 23 to 28 K/ps, with its pressure corrected to DFT's, to 45% of their starting temperature, and then to 300 K in a few ps. VASP, in r²SCAN at one k-point, without spin, then relaxed each glass's atoms and volume at 0 K. So fast a quench leaves more disorder than a real glass has, and the composition may really crystallise or unmix.", "cell": "Number 2 of 6. One cell's values scatter about the glass's.", "atoms_in_the_cell": {"Cu": 18, "Ni": 22, "Si": 8, "Zr": 56}, "structure": {"method": "A learned potential's quench, relaxed in r²SCAN by VASP.", "cubic_cell_side_angstrom": 12.263, "positions_angstrom": {"Cu": [[2.35, 11.91, 4.92], [8.44, 7.04, 5.54], [5.58, 3.02, 6.72], [0.23, 5.45, 7.59], [1.6, 1.75, 11.09], [4.23, 5.0, 1.34], [4.15, 0.73, 3.91], [9.38, 3.11, 10.91], [5.97, 3.52, 1.78], [8.23, 12.16, 7.29], [3.96, 10.58, 3.55], [0.9, 6.64, 0.42], [3.04, 2.2, 6.52], [0.79, 2.75, 1.31], [2.86, 0.29, 8.94], [7.3, 3.74, 4.06], [8.4, 3.98, 1.83], [12.02, 3.54, 10.86]], "Ni": [[7.73, 7.7, 0.57], [11.15, 9.64, 2.88], [0.49, 8.65, 10.99], [9.1, 1.94, 0.71], [8.82, 9.97, 9.14], [5.31, 7.06, 0.42], [3.07, 10.03, 1.39], [8.81, 7.9, 10.36], [1.87, 6.89, 4.31], [10.6, 1.0, 5.98], [7.41, 11.09, 2.18], [4.01, 10.13, 9.41], [3.37, 2.5, 1.88], [11.97, 4.09, 3.61], [5.03, 4.98, 8.04], [4.07, 5.72, 3.84], [6.67, 1.39, 8.69], [6.74, 8.15, 4.28], [4.72, 10.07, 11.92], [6.29, 1.31, 4.98], [6.25, 8.38, 6.57], [10.55, 6.46, 6.7]], "Si": [[0.87, 10.26, 6.31], [9.21, 6.27, 1.75], [2.9, 5.27, 9.05], [7.45, 0.32, 0.32], [8.92, 4.88, 6.85], [0.4, 0.3, 9.59], [3.75, 1.68, 11.9], [0.04, 5.85, 5.17]], "Zr": [[4.42, 7.48, 8.19], [11.03, 10.64, 10.75], [8.06, 5.52, 11.57], [6.51, 6.12, 2.62], [10.79, 11.19, 7.6], [10.99, 4.47, 0.81], [6.11, 8.37, 10.61], [11.18, 8.58, 5.31], [11.36, 3.37, 6.18], [1.59, 7.65, 6.94], [4.19, 2.75, 9.25], [7.36, 3.83, 8.89], [0.53, 9.67, 1.0], [7.96, 10.08, 11.77], [3.6, 10.17, 6.75], [8.56, 0.35, 10.14], [9.84, 11.53, 1.49], [3.07, 7.46, 1.77], [8.77, 8.69, 2.98], [1.84, 4.84, 2.66], [6.44, 2.62, 11.69], [0.97, 0.62, 6.96], [2.41, 11.36, 11.42], [2.43, 4.22, 11.76], [1.81, 0.24, 1.9], [10.86, 8.22, 8.67], [3.06, 8.11, 11.01], [5.43, 12.11, 10.52], [2.77, 4.84, 6.19], [1.3, 9.97, 8.96], [6.26, 5.53, 5.86], [1.52, 2.22, 4.18], [11.98, 11.71, 4.21], [7.74, 6.85, 8.37], [1.14, 3.13, 8.7], [5.76, 9.16, 1.9], [11.33, 1.26, 11.99], [8.27, 2.32, 6.12], [7.44, 1.45, 2.78], [1.71, 9.38, 3.86], [10.5, 7.63, 12.04], [10.28, 5.17, 9.36], [6.23, 10.9, 4.75], [4.96, 0.48, 7.06], [10.49, 2.05, 3.16], [9.67, 5.2, 4.17], [4.29, 7.92, 4.93], [8.59, 9.43, 6.4], [0.61, 6.27, 10.11], [5.17, 5.48, 10.66], [9.05, 11.78, 4.51], [10.52, 1.91, 8.69], [6.46, 10.32, 8.23], [11.82, 7.08, 2.64], [4.6, 3.28, 4.08], [4.95, 0.05, 1.45]]}}, "density": {"method": "The volume that VASP's r²SCAN gave after the learned potential's quench.", "known_error": "Against 31 measured amorphous metals it was 3% high on average, and its root-mean-square error in a change was 9%.", "g_per_cm3": 6.99}, "resistivity": {"method": "Calculated by the Kubo–Greenwood formula, in r²SCAN without spin, by our plane-wave PAW DFT code, at 500 eV on a shifted 3×3×3 mesh. The formula's delta function is broadened to a half-width of 0.1 eV at 1/e of its height. The conductivity is averaged over the axes. The structure is VASP's relaxed one, with no thermal motion, so the temperature enters only by the Fermi function. Spin–orbit coupling, localisation beyond the cell, and a real sample's impurities, voids and surfaces are left out.", "known_error": "It narrowly missed our bar on 93 measured amorphous metals with under 40% of Mn, Fe and Co. It was about 10% low on average, and the root-mean-square error of the logarithm was 26% (32% among films), against 53% for one constant. By a split made afterwards, the 71 that are based on transition metals give 21% against 28%, with 83% of clearly different pairs in the right order, where our bar is 85%. All ten that measure over 300 µΩ cm came out at 0.4 to 0.7 of that. Only one of the 93 held nitrogen, and none was a boride or phosphide of an early transition metal.", "at_300_k_microohm_cm": 172.0, "at_other_broadenings_microohm_cm": {"0.05 eV": 176.0, "0.2 eV": 167.0, "0.4 eV": 165.0}, "notes_on_the_results": {"cautions": ["Among the checked alloys that were calculated at 100 to 200 µΩ cm, one constant did as well as this method (22%), so a small difference from another such alloy may not be real."]}}, "density_of_states": {"method": "Our sums over the same levels, in r²SCAN without spin, by our plane-wave PAW DFT code, each broadened by exp(−x²/s²) with s = 0.15 eV, and counting both spins.", "known_error": "It wasn't checked against measurements. A measured Sommerfeld coefficient is larger than the bare one, by the electrons' coupling to vibrations and spins.", "at_the_fermi_level_per_ev_and_atom": 0.86}, "run_times": ["r²SCAN ground state and Kubo–Greenwood sums in our DFT code (104 atoms): 380 s on 16 vCPUs (AMD EPYC)."]}